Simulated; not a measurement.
{"formula": "Na2HgSiS4", "space_group": "I-4", "property": "refractive index and optical absorption", "method": {"name": "r²SCAN+rVV10 by independent particles, moved to HSE06's gap, without excitons, local fields, phonons or spin–orbit coupling", "program": "dft", "known_error": "In our tests on 54 crystals with direct gaps over 1.2 eV, it missed the refractive index measured below the gap by 3% on average, while Abbe numbers were about a quarter too high, and absorption near the edge was often only half the measured."}, "notes": ["If p, d or f levels of Hg form a band edge, spin–orbit coupling mixes them, which can shrink the spread between polarisations.", "The onsets share the error of HSE06's gap. In our tests on 150 semiconductors to which it gave 1 to 4 eV, HSE06 missed the measured gap by 0.3 eV on average, and was up to about 1 eV too narrow in ionic ones.", "The remaining notes are on the crystal's structure and ground state.", "The gap in r²SCAN+rVV10 is typically 20 to 30% too narrow, by our tests."], "structure": {"cell": {"a": 6.337, "c": 9.466}, "sites": [["Na", "2a", 0, 0, 0], ["Na", "2c", 0, 0.5, 0.25], ["Hg", "2b", 0, 0, 0.5], ["Si", "2d", 0, 0.5, 0.75], ["S", "8g", 0.1954, 0.2881, 0.6345]], "relaxed_in": "r²SCAN+rVV10", "starting_structure": "a calculated one, made by putting other elements into a structure from the Materials Project or the Crystallography Open Database and relaxing it with the learned potential PET-OMat"}, "values": {"refractive_index_at_long_wavelengths": 2.15, "electronic_permittivity": 4.63, "refractive_index_at_589_nm": 2.26, "refractive_index_at_589_nm_by_polarisation": {"across c": 2.27, "along c": 2.23}, "birefringence_at_long_wavelengths": 0.045, "birefringence_at_589_nm": 0.036, "abbe_number": 14, "onset_of_direct_absorption_at_1_per_μm_eV": 3.6, "onset_above_band_gap_eV": 0.34, "onset_of_direct_absorption_at_10_per_μm_eV": 3.94, "direct_absorption_at_589_nm_per_μm": 0, "efficiency_of_an_ideal_solar_cell_0.5_μm_thick_by_direct_absorption_percent": 0.8}, "ground_state": {"method": "r²SCAN+rVV10", "program": "dft", "energy_above_hull_meV_per_atom": 35, "magnetic_order": "none"}, "notes_on_the_results": {"notes": ["Every transition is moved up by 0.63 eV, which makes the least direct gap 3.52 eV, as in HSE06. The band gap in HSE06 is 3.26 eV, and without phonons nothing is absorbed between the two.", "The transition across r²SCAN+rVV10's least direct gap, at Γ, is allowed: its Kane energy 2|p|²/m is 2.23 eV, as a mean over polarisations (0.00 across c and 6.7 along c).", "Some polarisation reaches 1 per μm at 3.53 eV, and at 3.74 eV all of them do, a spread of 0.21 eV. By axis, it is first reached at 3.74 eV across c and 3.53 eV along c.", "Up to 11 eV, the mean ε₂, smoothed by 0.1 eV, has peaks of 7.2 at 4.4 eV, 5.8 at 6.5 eV and 6.8 at 7.7 eV.", "The remaining notes are on the crystal's structure and ground state.", "The crystal's relaxation began in space group C2 with 8 atoms in the primitive cell, and ended within 0.03 Å of the higher symmetry of space group I-4."]}, "run_times": {"this_property": ["HSE06 single point with band energies (8 atoms, 48 k-points, bands at 3 k-points): 9 s on 16 vCPUs (AMD EPYC).", "r²SCAN+rVV10 single point with independent-particle optics (8 atoms, 5×5×5 k-mesh, 69 bands, k·p interpolation between the k-points): 39 s on 4 vCPUs (Intel Xeon).", "r²SCAN+rVV10 single point with independent-particle optics (8 atoms, 5×5×5 k-mesh, 1 k-point for the optics, 17 empty bands): 28 s on 4 vCPUs (Intel Xeon).", "Together these used 6.9 vCPU-minutes."]}}